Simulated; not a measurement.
{"step": "Al(N(CH3)2)(CH3)* → Al(CH3)* + N(CH3)2*", "face": "Al₃Sc(111)", "about": "Part of a network of reactions for the thermal atomic layer deposition of Al3Sc on itself. The slab was cut from the crystal at rev-vdW-DF2's lattice (a = 4.094 Å), and is 7.3 Å thick, with its lowest 50% of atoms held and Al and Sc outermost. In rev-vdW-DF2 it had the lowest surface energy of 9 endings of 5 low-index faces that aren't polar, each in its smallest cell, at chemical potentials midway between those of the film's equilibria with its two neighbouring solids. In rev-vdW-DF2's tests of this slab with Cl, CO and an adatom, a finer k-mesh than the energies' moved an energy of adsorption by up to 0.03 eV (2.3%), a wider cell (where the site was the same) by 0.04 eV (2.8%), and more held layers by 0.11 eV (7.6%), where the percentages are of those energies' mean size.", "method": "Plane-wave PAW DFT in our DFT code. rev-vdW-DF2 made the structures and vibrations, from starts that learned potentials proposed, and r²SCAN+rVV10, optB88-vdW and RPBE are single points on those structures. optB88-vdW is close kin to rev-vdW-DF2, so their agreement shows little, and RPBE has no dispersion, so it binds large fragments too weakly. A star marks what is adsorbed. Each fragment is alone in its cell on a clean face, where a film that grows is crowded and rough. Energies are electronic, with no zero-point energy unless they say so. The slab is Al48Sc16, with its lowest 32 atoms held, in a cell of 1.16 nm² by 25 Å, with a dipole correction. Its k-mesh is 2×2 shifted for structures and 3×3 shifted for energies, which are extrapolated from a Gaussian smearing of 0.2 eV. Each energy had a search for lower electronic states. rev-vdW-DF2's also tested for a magnet, and the other methods have spin only where it found one. Wavenumbers are with the slab held still, so by the reduced mass the stretch of a bond to one of its atoms is too low, by up to about half where that atom is much the lighter. Reactants and products are each at their lowest found, and apart, from runs that aren't among those timed here. Atoms count as bonded within 1.22 times the sum of their covalent radii plus 0.1 Å, and hollows of different stacking aren't told apart.", "search": "The learned potential PET-MAD began 18 scans and 40 guesses with the bonds half made, and refined the lowest, which it also tried at 24 other places. Another learned potential climbed from 32 copies of the lowest tops. DFT tried 2 of the lowest paths, and a lower one may exist. Moves between sites and conformers are taken to be faster than the step. One calculator jumped between all these structures, which is the likely cause of any warning on its trajectory's energy.", "known_errors": ["Against 15 barriers of small molecules on Ru, Rh, Ir and NiAl, derived from measurements (three are those of functionals that match molecular beams, one of them RPBE), the mean absolute error was 0.41 eV (46% of the mean size) in rev-vdW-DF2, 0.50 (55%) in r²SCAN+rVV10, 0.35 (39%) in optB88-vdW and 0.16 (18%) in RPBE. On average rev-vdW-DF2 put the 7 from the gas 0.56 eV (77%) too low, the 5 splittings on the surface 0.29 eV (31%) too low and the 3 recombinations 0.28 eV (22%) too high. In rev-vdW-DF2, 29 differences between them of over 0.2 eV (0.87 on average) were 58% off, and 86% had the right sign. So rev-vdW-DF2 missed our pass mark (0.2 eV and 25%, with differences under 50% off and 85% right in sign). RPBE met it. Trends between faces are barely tested. No measured case had a halogen, a precursor or a large ligand, or was on Mo or a silicide.", "In all 26 whole reactions that were checked against tabulated enthalpies (of metal halides, carbonyls and RuO₄), all four methods put the way from the gaseous precursor to the film too far uphill, by a mean 1.6 to 1.9 eV a molecule (47% to 57% of the mean size). Their spread doesn't show this error, and how it's shared among the steps is unknown.", "A random 162 steps were searched again on PET-MAD alone, about three times as hard and from another seed. In rev-vdW-DF2 its top was over 0.1 eV lower (about 14% of a typical barrier) in 24, and that much higher in 11. Only 10 of the lower ones were converged saddles that lead to the products, and those were at most 0.5 eV lower.", "As a test of the program alone, VASP made r²SCAN+rVV10 single points on the same structures for 1099 steps of smaller fragments without spin. Its barriers differed from our DFT code's by a mean 0.004 eV (0.6% of their mean size), and by at most 0.03."], "outcome": "The top is a saddle that was converged on DFT's forces, with a negative curvature along its mode. DFT relaxations from its two sides gave the structures before and after it. Those could stop at 0.05 eV/Å, so either may be a shelf and no true minimum.", "top_above_the_reactants_eV": {"rev-vdW-DF2": 0.72, "r²SCAN+rVV10": 0.75, "optB88-vdW": 0.73, "RPBE": 0.58, "range": "0.17 eV, 24% of their mean size (0.03 eV without RPBE)"}, "reaction_energy_eV": {"rev-vdW-DF2": 0.37, "r²SCAN+rVV10": 0.32, "optB88-vdW": 0.39, "RPBE": 0.34, "range": "0.07 eV, 20% of their mean size (0.07 eV without RPBE)", "signs": "agree"}, "rates": {"about": "By transition-state theory, at kT/h over the highest in free energy of the top and the two sides, with no tunnelling, diffusion or count of equivalent paths. Where two fragments meet, a constant is per site, and is to be multiplied by both coverages. The adsorbate's atoms vibrate harmonically on a rigid slab, with imaginary modes and those under 50 cm⁻¹ raised to that, which understates the entropy of what is loosely bound.", "°C": [200, 300, 400], "forward": {"rev-vdW-DF2_zero_point_change_to_the_top_eV": -0.05, "rev-vdW-DF2_prefactor_over_the_top_at_300_°C_per_s": "1.7e+13", "log10_rate_constant_per_s": {"rev-vdW-DF2": [6.1, 7.4, 8.3], "r²SCAN+rVV10": [5.8, 7.1, 8.1], "optB88-vdW": [5.9, 7.3, 8.2], "RPBE": [7.5, 8.6, 9.3], "range": [1.7, 1.5, 1.2], "range_without_RPBE": [0.3, 0.3, 0.2]}}, "backward": {"rev-vdW-DF2_zero_point_change_to_the_top_eV": -0.03, "rev-vdW-DF2_prefactor_over_the_top_at_300_°C_per_s": "8.5e+12", "log10_rate_constant_per_s": {"rev-vdW-DF2": [9.5, 10.1, 10.6], "r²SCAN+rVV10": [8.6, 9.4, 10.0], "optB88-vdW": [9.6, 10.2, 10.6], "RPBE": [10.6, 11.0, 11.3], "range": [2.0, 1.6, 1.3], "range_without_RPBE": [1.0, 0.8, 0.6]}}}, "in_rev-vdW-DF2": {"apart": {"Al(N(CH3)2)(CH3)*": "Al to 2 Al and 1 Sc; N to 1 Sc", "Al(CH3)*": "Al to 3 Al", "N(CH3)2*": "N to 1 Al and 1 Sc"}, "along_the_path": {"before": {"eV_against_the_top_on_the_structures_mesh": -0.76, "parting_Al1–N10_Å": 1.92, "bonded": "Al to 2 Al and 1 Sc; N to 1 Sc"}, "top": {"eV_against_the_top_on_the_structures_mesh": 0.0, "parting_Al1–N10_Å": 3.21, "bonded": "Al to 3 Al and 1 Sc; N to 1 Sc"}, "after": {"eV_against_the_top_on_the_structures_mesh": -0.01, "parting_Al1–N10_Å": 3.64, "bonded": "Al to 3 Al; N to 1 Sc"}}, "at_the_top": {"bonds_to_the_slab_Å": {"Al1–Al(s)": [2.58, 2.59, 2.73], "Al1–Sc(s)": [3.34], "N10–Sc(s)": [2.05]}, "own_bonds_Å": {"Al1–C2": 1.97, "C6–N10": 1.45, "N10–C11": 1.46}, "bader_charge_e": "not given, as its basins were doubtful", "work_function_eV": {"clean": 4.43, "with_it": 4.16}, "d_band_centre_of_the_bonded_atoms_when_clean_eV": 1.95, "largest_move_of_a_slab_atom_Å": 0.48, "wavenumbers_cm-1": "16 54 70 73 81 96 118 141 175 194 203 233 255 307 481 616 625 635 914 1028 1048 1096 1121 1152 1204 1377 1390 1396 1400 1402 1420 1429 1445 2847 2852 2883 2891 2931 2943 2967 3015 3017", "structure_Å": "Al1 0.00 0.00 1.75; C2 -0.17 0.16 3.70; H3 -0.65 -0.74 4.14; H4 -0.79 1.03 3.96; H5 0.82 0.29 4.17; C6 1.81 -2.86 3.11; H7 2.48 -3.68 3.45; H8 1.39 -2.39 4.02; H9 0.98 -3.32 2.54; N10 2.53 -1.90 2.29; C11 3.53 -1.22 3.10; H12 4.26 -1.93 3.54; H13 4.09 -0.48 2.51; H14 3.06 -0.67 3.95; Sc(s) 2.58 -1.52 0.28; Al(s) -0.29 -1.71 -0.18; Al(s) -1.77 1.03 -0.06; Al(s) 1.35 1.10 -0.16"}}, "doubts": ["Some of these results are doubtful; see the notes after them."], "notes_on_the_results": {"doubts": ["On a rigid slab the saddle has no imaginary mode, so its lowest one is left out of the rates."]}, "run_times": ["a search for a fragment's poses with the learned potential PET-MAD (78 atoms): 688 s on 16 vCPUs (AMD EPYC).", "a search for a step's saddles with the learned potential PET-MAD (78 atoms): 1,294 s on 16 vCPUs (AMD EPYC).", "rev-vdW-DF2 search for a saddle and its ends in our DFT code, with the learned potential PET-MAD choosing the steps (78 atoms): 542 s on 16 vCPUs (AMD EPYC).", "rev-vdW-DF2 relaxation of a slab in our DFT code (64 atoms): 17 s on 16 vCPUs (AMD EPYC).", "rev-vdW-DF2 single point on a slab in our DFT code, with a search for lower electronic states, 3 runs (64 to 78 atoms): 14 to 176 s each on 16 vCPUs (AMD EPYC).", "r²SCAN+rVV10 single point on a slab in our DFT code, with a search for lower electronic states, 2 runs (64 to 78 atoms): 59 to 68 s each on 16 vCPUs (AMD EPYC).", "optB88-vdW single point on a slab in our DFT code, with a search for lower electronic states, 2 runs (64 to 78 atoms): 23 to 31 s each on 16 vCPUs (AMD EPYC).", "RPBE single point on a slab in our DFT code, with a search for lower electronic states, 2 runs (64 to 78 atoms): 12 to 22 s each on 16 vCPUs (AMD EPYC).", "searches for saddles and their ends with a learned potential, and not DFT (78 atoms): 35 s on one shared H100.", "rev-vdW-DF2 force constants of an adsorbate by finite differences in our DFT code, 3 runs (78 atoms): 188 to 269 s each on 16 vCPUs (AMD EPYC)."]}